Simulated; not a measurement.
{"formula": "MnAlSi", "space_group": "I4mm", "property": "point defect", "of": {"defect": "B on Si's site"}, "method": {"name": "HSE06 supercell at one k-point, with the atoms held where r²SCAN left them after a search in PBEsol, and corrected for its size", "program": "VASP 6.6.1, with our DFT code for the band gap and the permittivities, and pydefect 0.10.1 for the correction", "known_error": "Only two deep acceptors' levels were checked, which were 0.06 and 0.13 eV deeper than measured."}, "notes": ["Charges from +1 to −1 were calculated, in a supercell of 60 atoms whose images lie 9.5 Å apart. There, at one mean-value k-point, away from Γ, VASP relaxed eight defect structures with PBEsol, and then, with r²SCAN, the best at each charge that the defect held. A relaxation stops, often at its first step in the second functional, once it is predicted to gain under 4 meV more in the first or 8 meV in the second, and that gain is counted. One that runs out of steps may have up to 50 meV left. The size correction (after Kumagai and Oba) uses a static permittivity of 37 to 43 by axis.", "Only the nearest neighbours are listed, so longer bonds may be left out.", "The remaining notes are on the crystal's structure and ground state.", "In an intermetallic compound, boride, carbide or silicide of a transition metal, the gap in r²SCAN can be too wide as well as too narrow."], "caution": "Some of these results are doubtful; see the notes after them.", "values": {"host_band_gap_eV": 2.04, "stable_charges": null, "transition_levels": [{"charges": "0/-1", "above_valence_band_eV": null, "below_conduction_band_eV": null}]}, "structure": {"cell": {"a": 2.998, "c": 7.925}, "sites": [["Mn", "2a", 0, 0, 0], ["Al", "2a", 0, 0, 0.3272], ["Si", "2a", 0, 0, 0.6419]], "relaxed_in": "r²SCAN", "starting_structure": "a calculated one from the Alexandria database"}, "ground_state": {"method": "r²SCAN", "program": "our DFT code", "energy_above_hull_meV_per_atom": 30, "magnetic_order": "none"}, "notes_on_the_results": {"notes": ["VASP then ran HSE06 on two of the defect's structures and on the perfect cell, with the atoms held. Those are the states that were stable in r²SCAN or might become so, and the hybrid hasn't tested any other charge. The valence-band top is the perfect cell's highest level, moved by r²SCAN's step from its k-point to the true top, and the gap of 2.0 eV is HSE06's by our DFT code.", "A carrier that is widely spread in r²SCAN isn't shown to be localised in the hybrid. In so small a cell its exchange with itself and the size correction then make its level too deep, so that isn't settled. In our tests such acceptors came out 0.15 to 0.35 eV deeper than measured.", "As the Fermi level rises through the gap, the defect's charge seems to go from 0 to −1. (0/−1) isn't settled, and came out 0.74 eV above the valence-band top and 1.30 eV below the conduction-band bottom. No positive state was found to be stable in the gap.", "Counting from the valence-band top, the study from r²SCAN's energies, in the same gap, has (0/−1) not settled.", "At a charge of −1, it has 5 Al at 2.22 to 2.59 Å and 4 Mn at 2.26 Å, where Si had 5 Mn at 2.40 to 2.84 Å and 5 Al at 2.49 to 2.58 Å (of which 1 Mn is now 3.19 Å away). At a charge of 0, with one unpaired electron and 77% of the atoms' spin on six Mn, it has 4 Mn at 2.24 Å and 5 Al at 2.26 to 2.59 Å, where Si had 5 Mn at 2.40 to 2.84 Å and 5 Al at 2.49 to 2.58 Å (of which 1 Mn is now 3.16 Å away).", "At a charge of 0 the structure wasn't relaxed in the hybrid, and may spread the hole too far in so polar a crystal, so its level may be deeper.", "At a charge of 0 the host's own atoms have taken moments in the hybrid, which the runs without spin lack. That can make it far too stable, so these levels and energies can't be trusted.", "The remaining notes are on the crystal's structure and ground state.", "The crystal lies 30 meV per atom above another structure of this formula, one from our own calculations in space group P4/nmm."]}, "run_times": {"this_property": ["Our DFT code, r²SCAN single point (3 atoms, 243 k-points): 5 s on 4 vCPUs (AMD EPYC).", "Our DFT code, HSE06 single point with band energies (3 atoms, 512 k-points, bands at 5 k-points): 7.5 min on 16 vCPUs (AMD EPYC).", "Our DFT code, r²SCAN single point with band energies (3 atoms, 512 k-points, bands at 4 k-points): 5 s on 4 vCPUs (AMD EPYC).", "Our DFT code, r²SCAN DFPT Γ-point phonons, permittivity and Born charges with their ground state (3 atoms, 800 k-points, further k-points of its own for the field's response): 6 s on 16 vCPUs (AMD EPYC).", "pydefect, finite-size charge corrections, 19 runs: 2 to 4 s each on 4 vCPUs (AMD EPYC), summing to 51 s.", "Its runs, timed or not, include those on the perfect crystal, and the semilocal search for the defect's structures."]}}